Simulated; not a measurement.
{"formula": "LaBeThN3", "space_group": "P2_1/m", "property": "refractive index and optical absorption", "method": {"name": "r²SCAN by independent particles, moved to HSE06's gap, without excitons, local fields, phonons or spin–orbit coupling", "program": "dft", "known_error": "In our tests on 54 crystals with direct gaps over 1.2 eV, it missed the refractive index measured below the gap by 3% on average, while Abbe numbers were about a quarter too high, and absorption near the edge was often only half the measured."}, "notes": ["r²SCAN misplaces the f levels of La, so the transitions from or to them are unreliable.", "The onsets share the error of HSE06's gap. In our tests on 150 semiconductors to which it gave 1 to 4 eV, HSE06 missed the measured gap by 0.3 eV on average, and was up to about 1 eV too narrow in ionic ones."], "caution": "Some of these results are doubtful; see the notes after them.", "values": {"refractive_index_at_long_wavelengths": 2.65, "electronic_permittivity": 7.01, "refractive_index_at_589_nm": 2.92, "refractive_index_at_589_nm_by_polarisation": {"along c": 2.82, "perpendicular to the bc plane": 2.91, "along b": 3.02}, "birefringence_at_long_wavelengths": 0.086, "birefringence_at_589_nm": 0.205, "abbe_number": null, "onset_of_direct_absorption_at_1_per_μm_eV": 1.98, "onset_above_band_gap_eV": 0.66, "onset_of_direct_absorption_at_10_per_μm_eV": 3.17, "direct_absorption_at_589_nm_per_μm": 2.5, "efficiency_of_an_ideal_solar_cell_0.5_μm_thick_by_direct_absorption_percent": 16.3}, "structure": {"cell": {"a": 6.991, "b": 3.498, "c": 7.54, "beta": 98.84}, "sites": [["La", "2e", 0.2106, 0.25, 0.1655], ["Be", "2e", 0.6009, 0.25, 0.0679], ["Th", "2e", 0.1969, 0.25, 0.6501], ["N", "2e", 0.4972, 0.25, 0.8544], ["N", "2e", 0.8448, 0.25, 0.127], ["N", "2e", 0.8492, 0.25, 0.586]], "relaxed_in": "r²SCAN", "starting_structure": "a calculated one from the Alexandria database"}, "ground_state": {"method": "r²SCAN", "program": "dft", "energy_above_hull_meV_per_atom": 47, "magnetic_order": "none"}, "notes_on_the_results": {"notes": ["Every transition is moved up by 0.48 eV, which makes the least direct gap 1.48 eV, as in HSE06. The band gap in HSE06 is 1.33 eV, and without phonons nothing is absorbed between the two.", "The transition across r²SCAN's least direct gap, at Γ, is forbidden or nearly so: its Kane energy 2|p|²/m is under 0.01 eV. The first transition at that point whose mean Kane energy is 1 eV or more lies 2.12 eV higher.", "Direct absorption that is under 1 per μm, but can still matter in a thick piece, begins at the least direct gap of 1.48 eV.", "Some polarisation reaches 1 per μm at 1.95 eV, and at 2.08 eV all of them do, a spread of 0.14 eV. The first polarisation lies perpendicular to the bc plane and the last along b, 90° apart.", "Up to 8 eV, the mean ε₂, smoothed by 0.1 eV, has a peak of 7.6 at 4.5 eV.", "Light of 589 nm lies above the direct gap, so the index there is the real part of a complex one, which we haven't tested and which can change fast with the wavelength. The mean index rises by 0.0852 from 656 to 486 nm, for an Abbe number of 22.5, which doesn't count, since the crystal absorbs at or near those wavelengths.", "Sunlight (AM1.5G) offers 35.3 mA/cm² above the band gap of 1.33 eV, of which a film 500 nm thick on a mirror, with no reflection at its front, absorbs 17.5 by direct transitions. With only the radiative loss of a perfect absorber with that gap, a film's efficiency would be 16.3%.", "Spin–orbit coupling, which is left out, narrows the band gap by 0.10 eV, but hardly changes the least direct one.", "The remaining notes are on the crystal's structure and ground state.", "At its size, the gap in r²SCAN is typically 20 to 40% too narrow, by our tests, and can be under half the real one."]}, "run_times": {"this_property": ["HSE06 single point with band energies (12 atoms, 80 k-points, bands at 3 k-points): 24 s on 16 vCPUs (Intel Xeon).", "r²SCAN single point with independent-particle optics (12 atoms, 180 k-points, 127 bands, k·p interpolation between the k-points): 3.6 min on 4 vCPUs (Intel Xeon).", "r²SCAN single point with independent-particle optics (12 atoms, 180 k-points, 1 k-point for the optics, 65 empty bands): 35 s on 4 vCPUs (Intel Xeon).", "Together these used 23 vCPU-minutes."]}}